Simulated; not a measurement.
{"formula": "Ba2Cu2P2Te2O13", "space_group": "C2/c", "property": "refractive index and optical absorption", "method": {"name": "r²SCAN by independent particles, moved to HSE06's gap, without excitons, local fields, phonons or spin–orbit coupling", "program": "dft", "known_error": "We have no test on magnets, and in our tests on 54 other crystals with direct gaps over 1.2 eV, it missed the refractive index measured below the gap by 3% on average."}, "notes": ["The onsets share the error of HSE06's gap. In our tests on nine magnetic oxides of copper, HSE06's gap was always wider than the measured one, by 1.4 eV on average.", "Coordinates of k are in the reciprocal axes of the conventional cell.", "The remaining notes are on the crystal's structure and ground state.", "r²SCAN can choose the wrong magnetic order, or give one to a crystal that really has none."], "caution": "Some of these results are doubtful; see the notes after them.", "structure": {"cell": {"a": 17.657, "b": 7.375, "c": 9.192, "beta": 99.95}, "sites": [["Ba", "8f", 0.1439, 0.1304, 0.6069], ["Cu", "4c", 0.25, 0.25, 0], ["Cu", "4e", 0, 0.1923, 0.25], ["P", "8f", 0.1637, 0.3325, 0.2676], ["Te", "8f", 0.0587, 0.3459, 0.9293], ["O", "4e", 0, 0.7821, 0.25], ["O", "8f", 0.0001, 0.2074, 0.46], ["O", "8f", 0.1109, 0.1679, 0.2879], ["O", "8f", 0.1155, 0.4705, 0.1627], ["O", "8f", 0.1413, 0.1878, 0.9297], ["O", "8f", 0.1962, 0.4131, 0.4177], ["O", "8f", 0.2316, 0.2573, 0.1993]], "relaxed_in": "r²SCAN", "starting_structure": "a measured one from the Crystallography Open Database"}, "values": {"refractive_index_at_long_wavelengths": 1.85, "electronic_permittivity": 3.42, "refractive_index_at_589_nm": 1.88, "refractive_index_at_589_nm_by_polarisation": {"along b": 1.77, "at 40° from c": 1.92, "at 30° from a": 1.95}, "birefringence_at_long_wavelengths": 0.159, "birefringence_at_589_nm": 0.184, "abbe_number": 35, "onset_of_direct_absorption_at_1_per_μm_eV": 3.98, "onset_above_band_gap_eV": 0.18, "onset_of_direct_absorption_at_10_per_μm_eV": 5.18, "direct_absorption_at_589_nm_per_μm": 0, "efficiency_of_an_ideal_solar_cell_0.5_μm_thick_by_direct_absorption_percent": 0.0}, "ground_state": {"method": "r²SCAN", "program": "dft", "energy_above_hull_meV_per_atom": 0, "magnetic_order": "ferrimagnetic"}, "notes_on_the_results": {"notes": ["Every transition is moved up by 2.22 eV, which makes the least direct gap 3.97 eV, as in HSE06. The band gap in HSE06 is 3.81 eV, and without a phonon or the flip of a spin nothing is absorbed between the two.", "The transition across r²SCAN's least direct gap, at the zone-boundary point k = (1, 0, 0), is weak: its Kane energy 2|p|²/m is 0.18 eV, as a mean over polarisations. The first transition at that point whose mean Kane energy is 1 eV or more lies 2.63 eV higher.", "Some polarisation reaches 1 per μm at 3.97 eV, and each has done so by 4.23 eV. But they don't all reach it at once until 4.43 eV.", "Up to 11 eV, the mean ε₂, smoothed, has peaks of 0.56 at 4.2 eV, 1.0 at 5.6 eV and 3.6 at 7.9 eV.", "The shift exceeds the gap that it corrects, so the strength of the absorption near the edge is uncertain. Where that absorption is strong, the index is uncertain too, even at long wavelengths. In a magnet one shift for all transitions is crude, and those within an ion's own shell, which colour many such crystals, are missing. Local fields, which are strong in a molecule or a molecular ion, would lower the index most along its bonds, and can halve the birefringence. If p, d or f levels of Te form a band edge, spin–orbit coupling mixes them, which can brighten a weak or forbidden transition, though not one that parity forbids, and can shrink the spread between polarisations.", "The remaining notes are on the crystal's structure and ground state.", "Its opposed Cu moments are equal, as in an antiferromagnet, and it counts as ferrimagnetic only because no symmetry relates their sites.", "Without a U, the gap in r²SCAN of a compound with moments on an open d shell can be several times too narrow."]}, "run_times": {"this_property": ["HSE06 single point with band energies (42 atoms, 15 k-points, bands at 7 k-points, spin-polarised): 2.0 min on 32 vCPUs (AMD EPYC).", "r²SCAN single point with independent-particle optics, 2 runs (42 atoms, 64 k-points, spin-polarised): 1.8 min (1 k-point for the optics, 80 empty bands) and 43 min (146 empty bands) on 16 vCPUs (AMD EPYC).", "Together these used 13 vCPU-hours."]}}